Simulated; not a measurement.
{"formula": "K4NaF6", "space_group": "R-3c", "property": "Bader charges", "method": {"name": "r²SCAN, with Bader's analysis of the density", "program": "our DFT code", "known_error": "In our tests on over 100 crystals, our DFT code's and VASP's mean charges of an element differed by 0.01 e in the median, and by about 0.3 e at most, in perchlorates, where our DFT code's match a calculation with all the electrons."}, "notes": ["A Bader charge is not an oxidation state: in a salt it's usually smaller, and in an alloy it also counts how the atoms share the space.", "Our own script averages the atoms' charges, and gives any maximum of the density on a bond between two like atoms of a non-metal or metalloid to those atoms.", "Electrons between the atoms, as in an electride, count as an atom's unless the density has a maximum there.", "The remaining notes are on the crystal's structure and ground state.", "r²SCAN can give a metal moments that are too large, or that the real one lacks, and can choose the wrong order."], "caution": "The crystal's structure or ground state is in some doubt; see the notes after the results.", "values": {"mean_charges_e": {"K": 0.88, "Na": 0.89, "F": -0.74}, "mean_basin_volumes_Å3": {"K": 19.0, "Na": 7.5, "F": 16.8}}, "structure": {"cell": {"a": 10.004, "c": 12.887}, "sites": [["K", "6a", 0, 0, 0.25], ["K", "18e", 0.3714, 0, 0.25], ["Na", "6b", 0, 0, 0], ["F", "36f", 0.0199, 0.1902, 0.3954]], "relaxed_in": "r²SCAN", "starting_structure": "a calculated one from the Alexandria database"}, "ground_state": {"method": "r²SCAN", "program": "our DFT code", "energy_above_hull_meV_per_atom": 49, "magnetic_order": "ferromagnetic", "kind_of_order_is_decided_in_this_method": false}, "notes_on_the_results": {"notes": ["The remaining notes are on the crystal's structure and ground state.", "The magnetic order is undecided, since the lowest states are too close to rank with confidence.", "The ground state's Fermi level lies less than 0.1 eV below a gap of about 7.1 eV, with 2 holes between them for every 22 atoms. The crystal's carriers and moments are those of holes in its anions' p bands. A functional without exact exchange spreads such holes too far, and so can a hybrid on the same symmetric structure. A real crystal would probably trap them, on single anions or in bonds between two, and not be a magnetic metal."]}, "run_times": {"this_property": ["Our DFT code, r²SCAN single point with Bader charges (22 atoms, 256 k-points, spin-polarised): 47 s on 16 vCPUs (Intel Xeon)."]}}